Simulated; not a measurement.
{"formula": "SrAl2Si2", "space_group": "P-3m1", "property": "Seebeck coefficient against doping and temperature", "of": {"carriers": "electrons"}, "method": {"name": "Boltzmann equation at a constant relaxation time, on HSE06's bands with spin–orbit coupling, as our own script fitted them to its levels and r²SCAN's", "program": "The DFT code and BoltzTraP2 26.3.1", "known_error": "In our tests on five undoped semimetals at 300 K, it had the wrong sign in two, and missed the measured coefficients by 8 to 79 μV/K, while it gave another, Fe₂VAl, a false gap of about 1 eV. In later tests with the DFT code on ScAs and WSi₂, whose bands overlap by over 1 eV, it had the right signs, and missed their small coefficients by up to 7 μV/K. Our only test on a doped crystal whose bands overlap by over 0.1 eV in r²SCAN was Cu₃SbSe₄, which is really a semiconductor, and there it missed measured coefficients by up to 370 μV/K."}, "notes": ["BoltzTraP2 interpolated the bands from 636 k-points that symmetry leaves distinct, and misses further points near the edges by about 4 meV.", "Each mass is that of one parabolic band with as many electrons and the same conductivity or Seebeck coefficient. Those are of the electrons alone, and count the undoped crystal's own among them.", "The values without an axis are for grains of all orientations side by side.", "While one sign of carrier conducts, the coefficient depends on how the relaxation time changes with energy, and not on its length. The second set of values has scattering in proportion to the density of states, which in doped crystals missed measurements by more, nearly always falling short, and sometimes had the wrong sign. Among undoped semimetals it had the measured sign in CoSi, NbP, NbAs, TaAs and ScAs, but on r²SCAN's bands not in Fe₂VAl.", "Doping only moves the Fermi level in the static crystal's bands, which is crude at 10²¹ per cm³. Phonon drag and polarons are left out, and whether the crystal can be so doped or so heated isn't calculated."], "caution": "Some of these results are doubtful; see the notes after them.", "structure": {"cell": {"a": 4.191, "c": 7.443}, "sites": [["Sr", "1a", 0, 0, 0], ["Al", "2d", "1/3", "2/3", 0.3755], ["Si", "2d", "1/3", "2/3", 0.7226]], "relaxed_in": "r²SCAN", "starting_structure": "a calculated one from the Materials Project"}, "values": {"net_doping_per_cm3": [1e+18, 1e+19, 1e+20, 1e+21], "seebeck_coefficient_microvolt_per_K": {"300 K": [-49, -56, -82, -27], "600 K": [-62, -68, -104, -53], "900 K": [-67, -71, -104, -76]}, "seebeck_coefficient_with_scattering_by_density_of_states_microvolt_per_K": {"300 K": [-7, -15, -57, -17], "600 K": [-23, -27, -58, -32], "900 K": [-39, -41, -60, -46]}, "seebeck_coefficient_by_axis_microvolt_per_K": {"a": {"300 K": [-60, -66, -85, -27], "600 K": [-79, -84, -112, -52], "900 K": [-88, -92, -117, -76]}, "c": {"300 K": [24, 16, -47, -34], "600 K": [47, 40, -30, -61], "900 K": [63, 57, 3, -78]}}, "conductivity_over_relaxation_time_1e18_per_ohm_m_s": {"300 K": [8.6, 8.9, 14, 100], "600 K": [14, 14, 18, 100], "900 K": [20, 20, 24, 100]}, "conductivity_over_relaxation_time_by_axis_1e18_per_ohm_m_s": {"a": {"300 K": [11, 12, 20, 140], "600 K": [18, 18, 25, 140], "900 K": [26, 26, 32, 140]}, "c": {"300 K": [3.2, 3.2, 3.6, 26], "600 K": [5.4, 5.3, 5.3, 26], "900 K": [8.5, 8.4, 8.0, 26]}}, "undoped_seebeck_coefficient_microvolt_per_K": {"300 K": -48, "600 K": -61, "900 K": -67}, "undoped_seebeck_coefficient_with_scattering_by_density_of_states_microvolt_per_K": {"300 K": -6, "600 K": -23, "900 K": -39}, "undoped_seebeck_coefficient_by_axis_microvolt_per_K": {"a": {"300 K": -59, "600 K": -78, "900 K": -88}, "c": {"300 K": 25, "600 K": 48, "900 K": 63}}, "undoped_conductivity_over_relaxation_time_1e18_per_ohm_m_s": {"300 K": 8.5, "600 K": 14, "900 K": 20}, "undoped_conductivity_over_relaxation_time_by_axis_1e18_per_ohm_m_s": {"a": {"300 K": 11, "600 K": 18, "900 K": 26}, "c": {"300 K": 3.2, "600 K": 5.4, "900 K": 8.5}}, "undoped_carriers_of_each_sign_per_cm3": {"300 K": 4.2e+19, "600 K": 7.1e+19, "900 K": 1.1e+20}, "fermi_level_above_the_conduction_band_bottom_eV": {"300 K": [0.03, 0.04, 0.09, 0.37], "600 K": [0.03, 0.03, 0.08, 0.37], "900 K": [0.02, 0.02, 0.07, 0.36]}, "conductivity_mass_in_electron_masses": {"300 K": [0.24, 0.24, 0.24, 0.27], "600 K": [0.25, 0.25, 0.25, 0.28], "900 K": [0.26, 0.26, 0.26, 0.28]}, "seebeck_mass_in_electron_masses": {"300 K": [0.92, 0.92, 0.92, 0.91], "600 K": [0.92, 0.92, 0.92, 0.9], "900 K": [0.92, 0.92, 0.92, 0.89]}, "highest_power_factor_over_relaxation_time_1e10_W_per_m_K2_s": {"300 K": 12, "600 K": 36, "900 K": 64}, "doping_at_that_power_factor_per_cm3": {"300 K": 2e+20, "600 K": 4e+20, "900 K": 6e+20}, "seebeck_coefficient_at_that_power_factor_microvolt_per_K": {"300 K": -69, "600 K": -89, "900 K": -99}, "with_a_coefficient_of_at_least_100_microvolt_per_K": {"highest_power_factor_over_relaxation_time_1e10_W_per_m_K2_s": {"600 K": 35, "900 K": 64}, "doping_at_that_power_factor_per_cm3": {"600 K": 3e+20, "900 K": 6e+20}, "seebeck_coefficient_at_that_power_factor_microvolt_per_K": {"600 K": -100, "900 K": -101}}, "overlap_of_these_bands_eV": 0.12}, "ground_state": {"method": "r²SCAN", "program": "dft", "energy_above_hull_meV_per_atom": 0, "magnetic_order": "none"}, "notes_on_the_results": {"notes": ["The bands are r²SCAN's, corrected by a fit to HSE06's own levels at 60 k-points. Near the edges the fit misses a point that is left out of it by about 2 meV, on average.", "The bands have an overlap of 0.12 eV, against an overlap of 0.28 eV in r²SCAN with spin–orbit coupling. A narrow gap or an overlap can change much with the method, and these results with it.", "Within 0.3 eV of their bottom, the conduction bands have minima at M (3 valleys). Valleys with a barrier of under 15 meV between them count as one.", "If the real crystal has a gap, even HSE06 may leave it too narrow or closed, since the structure was relaxed without one, which can move the bonds that set it.", "The undoped crystal's own electrons and holes change the coefficient by 10 μV/K or more up to 10²⁰ per cm³ at 300 K, up to 10²⁰ at 600 K and up to 10²⁰ at 900 K, and the second set's often at heavier doping and lower temperature too. Those values hang on the overlap, and on giving electrons and holes the same relaxation time.", "The undoped values hang on the overlap, and the coefficient above all on the assumption that electrons and holes have the same relaxation time.", "The highest power factor is sought among the dopings of 10¹⁷ to 10²¹ per cm³ that give the coefficient the carriers' own sign, and leave the Fermi level within 0.5 eV of the overlap. At 300, 600 and 900 K its coefficient is under 100 μV/K in size, so the carriers' own conduction of heat would leave a poor thermoelectric.", "The remaining notes are on the crystal's structure and ground state.", "Learned potentials relaxed some other structures of this formula and put them higher, and DFT didn't calculate them, so one may still be lower."]}, "run_times": {"this_property": ["r²SCAN+SOC single point with band energies, 7 runs (5 atoms, 576 k-points): from 6 s (bands at 17 k-points) to 18 s (bands at 254 k-points) on 16 vCPUs (AMD EPYC), summing to 76 s.", "Gaussian-process model of a hybrid's correction to the bands, 3 runs: 1 to 2 s each on 4 vCPUs, summing to 5 s.", "HSE06+SOC single point with band energies, 2 runs (5 atoms, 75 k-points, light settings): 2.9 min (bands at 20 k-points) and 3.5 min (bands at 28 k-points) on 16 vCPUs (AMD EPYC).", "BoltzTraP2, band interpolation and Boltzmann transport (5 atoms, 5 bands, 636 irreducible k-points): 28 s on 4 vCPUs (Intel Xeon).", "BoltzTraP2, band interpolation and search for valleys (5 atoms, 5 bands, 636 irreducible k-points): 26 s on 4 vCPUs (Intel Xeon).", "Together these used 2.1 vCPU-hours."]}}